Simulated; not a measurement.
{"formula": "Na2LiCdCl5", "space_group": "Cmc2_1", "property": "relaxed structure and formation energy", "method": {"name": "r²SCAN", "program": "dft", "known_error": "On oxides and halides in our tests, it missed measured formation enthalpies by 0.07 eV per atom and volumes by 1% on average. Its competing phases and elements may have used any of our builds. Put on one zero, their energies agreed within 0.13 meV per atom in nine of ten, but about one magnetic run in fifty ended in another state."}, "notes": ["The hull is built from a list of measured and predicted phases of these elements, in the same method. Most of those were relaxed by a learned potential and then loosely by DFT, which in a few left the potential's cell as it was.", "A label such as Na1 counts that element's sites, in the structure's order.", "The formation energy is relative to bcc Na, bcc Li, hcp Cd and Cl₂ molecules.", "Our list of phases has no other structure of this formula, so none was compared.", "The gap of a halide in r²SCAN is typically 25 to 35% too narrow, by our tests."], "caution": "Some of these results are doubtful; see the notes after them.", "values": {"formation_energy_eV_per_atom": -1.825, "energy_above_hull_meV_per_atom": 31, "cohesive_energy_eV_per_atom": 3.08, "band_gap_eV": 4.43, "gap_is_direct": false, "least_direct_gap_eV": 4.57, "density_g_per_cm3": 2.77, "volume_Å3_per_atom": 22.85, "magnetic_order": "none", "dimensions_of_bonding": 3, "is_polar": true, "nearest_neighbours_Å": {"Li–Cl": 2.31, "Cd–Cl": 2.57, "Na–Cl": 2.81}, "neighbours": {"Na1": "6 Cl at 2.81 to 3.05 Å [NaCl₆ octahedron, angles 79 to 116°]", "Na2": "7 Cl at 2.87 to 3.28 Å [1 more Cl at 3.87 Å]", "Li": "5 Cl (4 at 2.31 to 2.46 and 1 at 3.13 Å) [distorted LiCl₅ trigonal bipyramid]", "Cd": "6 Cl at 2.57 to 2.67 Å [CdCl₆ octahedron, angles 85 to 94°]", "Cl1": "2 Li at 2.35 Å (111° apart), 1 Cd at 2.60 Å and 1 Na at 2.82 Å", "Cl2": "2 Cd at 2.65 Å (94° apart) and 3 Na (1 at 3.05 and 2 at 3.28 Å)", "Cl3": "1 Li at 2.46 Å, 2 Cd at 2.67 Å and 1 Na at 2.89 Å", "Cl4": "1 Cd at 2.57 Å, 4 Na (2 at 2.84 and 2 at 3.03 Å) and 1 Li at 3.13 Å", "Cl5": "1 Li at 2.31 Å and 4 Na (2 at 2.81 and 2 at 2.87 Å)"}, "shortest_distances_of_other_pairs_Å": {"Li–Cd": 3.54, "Na–Li": 3.86, "Na–Na": 3.88, "Li–Li": 3.88, "Cd–Cd": 3.88}, "lowest_mixture_of_other_formulas": [{"formula": "Na6CdCl8", "space_group": "Fm-3m", "share_of_atoms": 0.556, "formation_energy_eV_per_atom": -1.96, "structure_is_from": "the Materials Project"}, {"formula": "Li2CdCl4", "space_group": "Imma", "share_of_atoms": 0.389, "formation_energy_eV_per_atom": -1.774, "structure_is_from": "the Materials Project"}, {"formula": "CdCl2", "space_group": "R-3m", "share_of_atoms": 0.056, "formation_energy_eV_per_atom": -1.378, "structure_is_from": "the Materials Project"}], "energy_above_that_mixture_meV_per_atom": 31}, "structure": {"cell": {"a": 3.884, "b": 16.345, "c": 12.954}, "sites": [["Na", "4a", 0, 0.0807, 0], ["Na", "4a", 0, 0.1237, 0.3309], ["Li", "4a", 0, 0.4389, 0.2226], ["Cd", "4a", 0, 0.2228, 0.6199], ["Cl", "4a", 0, 0.0635, 0.6199], ["Cl", "4a", 0, 0.2668, 0.981], ["Cl", "4a", 0, 0.2913, 0.2603], ["Cl", "4a", 0, 0.3781, 0.6518], ["Cl", "4a", 0, 0.5012, 0.3824]], "relaxed_in": "r²SCAN", "before_relaxation": {"source": "a calculated one from the Alexandria database", "space_group": "Cmc2_1", "cell": {"a": 3.954, "b": 16.562, "c": 13.537}, "sites": [["Na", "4a", 0, 0.0691, 0], ["Na", "4a", 0, 0.1046, 0.2971], ["Li", "4a", 0, 0.4187, 0.2245], ["Cd", "4a", 0, 0.2353, 0.612], ["Cl", "4a", 0, 0.076, 0.6247], ["Cl", "4a", 0, 0.2509, 0.9838], ["Cl", "4a", 0, 0.2734, 0.2517], ["Cl", "4a", 0, 0.3923, 0.6429], ["Cl", "4a", 0, 0.4954, 0.3723]]}}, "notes_on_the_results": {"notes": ["DFT reaches this structure both by itself and after a learned potential has taken the relaxation's first steps. No distortion of lower symmetry was looked for, except any that an order of spins or orbitals brings, so the crystal may be unstable against one.", "The crystal's relaxation moved far from the starting structure.", "Through its 6 Cl, Na1 shares edges with 4 Na, 2 Li and 2 Cd, and corners with 6 Na (Na–Cl–Na 126 to 166°), 2 Li and 1 Cd. Through its 7 Cl, Na2 shares faces with 2 Na, edges with 2 Na, 2 Li and 3 Cd, and corners with 6 Na, 1 Li and 2 Cd. Through its 5 Cl, Li shares edges with 4 Na and 2 Cd, and corners with 3 Na, 2 Li (Li–Cl–Li 111°) and 1 Cd. Through its 6 Cl, Cd shares edges with 5 Na, 2 Li and 2 Cd, and corners with 3 Na and 1 Li.", "No moments survive from a start with parallel spins.", "The band gap is indirect, from the zone-boundary point k = (0, 1, 0) to Γ. The least direct gap lies at Γ. Here k is in the reciprocal axes of the conventional cell."]}, "run_times": {"relaxation_and_ground_state": ["The learned potential PET-MAD, first guess at the structure, which DFT may not use (18 atoms): 27 s on 4 vCPUs (Intel Xeon).", "r²SCAN single point, 3 runs (18 atoms): from 30 s (24 k-points, spin-polarised) to 33 s (120 k-points) on 4 vCPUs (Intel Xeon), summing to 94 s.", "r²SCAN relaxation, 2 runs (18 atoms): 22 s (24 k-points, 5 steps) and 36 s (20 k-points, 7 steps) on 4 vCPUs (Intel Xeon).", "r²SCAN single point with band energies (18 atoms, 24 k-points, bands at 48 k-points): 23 s on 16 vCPUs (Intel Xeon).", "r²SCAN single point with band energies (18 atoms, 24 k-points, bands at 24 k-points): 32 s on 4 vCPUs (Intel Xeon).", "Together these used 20 vCPU-minutes."]}}